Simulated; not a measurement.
{"what": "The passage of one Cs atom through monolayer 1T-HfSe₂ with two Se vacancies, one in each face and as close as they can be.", "series": ["Metals through monolayer 1T-HfSe₂ with two Se vacancies, one in each face and as close as they can be (the metal changes)", "Cs through openings in monolayer 1T-HfSe₂ (the opening changes)", "Cs through sheets with two chalcogen vacancies, one in each face and as close as they can be (the sheet changes)"], "method": "Plane-wave PAW DFT in our DFT code, with a smooth cutoff about 450 eV, Gaussian smearing of 0.01 eV, a dipole correction and a search for lower electronic states at each minimum and top. Structures, and every value that names no other method, are from r²SCAN+rVV10 on Γ alone, at its own lattice constant. The values of HSE06+rVV10, rev-vdW-DF2, RPBE are single points at those structures, and not their own minima or saddles. HSE06's rVV10 has our DFT code's own fitted damping. RPBE has no dispersion. Each value under energies includes the change that r²SCAN+rVV10 gave on a Γ-centred 3×3 k-mesh. The periodic cell is neutral, with one guest, and the sheet free-standing, with no substrate, metal film or field. Energies are static, with no zero-point or thermal terms, and with collinear spin and no spin–orbit coupling.", "search": "The learned potential PET-MAD-S 1.6 proposed the structures: it dropped the atom on up to ten spots of each face (or of one, where they're alike) and put it at 16 random places in the sheet, all within 3.5 Å of the defect's middle, and relaxed 13 ways through, of which 2 had their minima relaxed in DFT. The minima and tops given here were then relaxed in r²SCAN+rVV10, with every atom free and the cell fixed, the tops by a climbing elastic band. The atom was also dropped into the widest channel in r²SCAN+rVV10 itself. The path is the lowest over all those hops, which may be joined through copies by symmetry. Hops that looked far lower than the highest weren't climbed. No path was tried on which the atom stays behind in place of one of the sheet's, so a lower route may exist. The landings and the path were chosen on the coarser k-mesh. In choosing the deepest minimum, one more within 0.15 eV of the lowest was also compared on the finer one.", "lab_check": "The barriers are unchecked, as we found no measured one for a metal's passage through a known opening. Against related measurements, mostly on supported sheets or bulk crystals, r²SCAN+rVV10 missed two of our marks. Taking a top under the free atom's energy plus 0.3 eV as passable, it gave 4 of 5 reported outcomes (3 of them inferred with DFT's help), but not the only one that was blocked, Au at bilayer silica. For K on graphene it gave a binding 46% (0.46 eV) stronger, and a height just over 7% lower, than those on graphite, against marks of 25% and 7%. It met our marks on 6 bond lengths in graphene's holes (1.2% off on average; 4 are EXAFS fits of N-doped carbon powders) and on adatoms' sites and magnetism (5 of 6 right, but not Co's site).", "known_errors": "The search can miss a lower path or minimum. A second one, with other random starts and twice the effort, moved 5 of 58 random cases' barriers by over 0.1 eV: one down by 0.4 eV (53%), and four up by 8 to 14%. Another learned potential led DFT to a barrier over 0.1 eV lower in 2 of 27 (by 4 to 5%), and to such a deeper minimum in 1 of 28 (by 7% of its binding). Cells about twice as large moved 10 barriers by 0.05 eV on average (1.5% of their mean, but 45% of the smallest), and their binding energies by up to 7%, though the cases that depend most on the k-mesh weren't among them. In 4 cases VASP, on the same structures, differed by up to 0.02 eV in the barrier (at most 8%) and up to 0.13 eV in the binding energy (29% of that one).", "definitions": "A minimum counts if the guest has pulled none of the sheet's atoms from its place and lies within 4.3 Å of the defect's axis, or else only where no other was found. A landing is the lowest such one that an atom dropped from that side relaxed into, which can lie within the sheet, or at which the proposed paths stopped at over 2.1 Å from the middle on that side, if the way from there has the same top. A barrier is the path's top over that landing, so it leaves out the energy to get away again afterwards. The binding energy is the free atom's and the empty sheet's, less that of the deepest minimum that counts, which needn't lie on the path. A height is over the sheet's middle plane, as that lies about the atom. The solid metal is bcc Cs.", "empty_sheet": {"cell": "Hf16Se30", "unstrained_lattice_constant_A": 3.755, "faces_are_alike": true, "widest_straight_channel_radius_to_the_nuclei_A": 2.28, "cell_moment_muB": {"r²SCAN+rVV10": 2.0, "HSE06+rVV10": 2.0, "rev-vdW-DF2": 2.0, "RPBE": 2.0}, "about_the_moments": "On the finer k-mesh r²SCAN+rVV10 gives the cell 1.78 μB, so these moments, and the splitting of any levels, come partly from the coarser one.", "highest_filled_and_lowest_empty_level_from_the_upper_vacuum_eV": {"r²SCAN+rVV10": [-4.89, -4.8], "HSE06+rVV10": [-4.94, -4.68]}, "about": "This is the lowest form that was found from starts near the plain cut. One whose atoms have hopped to other sites could be lower.", "largest_move_as_the_opening_relaxed_A": 0.4}, "free_atom_moment_muB": {"r²SCAN+rVV10": 1.0, "HSE06+rVV10": 1.0, "rev-vdW-DF2": 1.0, "RPBE": 1.0}, "energies": {"barrier_from_above_eV": {"r²SCAN+rVV10": 3.13, "HSE06+rVV10": 3.0, "rev-vdW-DF2": 2.78, "RPBE": 3.23}, "binding_energy_eV": {"r²SCAN+rVV10": 2.76, "HSE06+rVV10": 2.73, "rev-vdW-DF2": 2.48, "RPBE": 2.13}, "top_over_the_free_atom_eV": {"r²SCAN+rVV10": 0.37, "HSE06+rVV10": 0.27, "rev-vdW-DF2": 0.3, "RPBE": 1.1}, "deepest_minimum_over_the_solid_metal_eV": {"r²SCAN+rVV10": -1.98}, "top_over_the_solid_metal_eV": {"r²SCAN+rVV10": 1.15}, "deepest_minimum_over_an_adatom_on_the_perfect_sheet_eV": {"r²SCAN+rVV10": 0.11, "HSE06+rVV10": 0.07, "rev-vdW-DF2": 0.22, "RPBE": 0.19}, "top_over_an_adatom_on_the_perfect_sheet_eV": {"r²SCAN+rVV10": 3.24, "HSE06+rVV10": 3.07, "rev-vdW-DF2": 2.99, "RPBE": 3.42}}, "agreement": {"barrier_from_above": "The 4 functionals span 0.45 eV (14% of r²SCAN+rVV10's value), and agree on the sign.", "binding_energy": "The 4 functionals span 0.63 eV (23% of r²SCAN+rVV10's value), and agree on the sign.", "top_over_the_free_atom": "The 4 functionals span 0.83 eV (224% of r²SCAN+rVV10's value), and agree on the sign."}, "rates": {"about": "log₁₀ of the passages a second of an atom at the upper landing, by Arrhenius's law with an assumed, and not calculated, attempt frequency of 10¹³ per second. It leaves out getting away on the far side, and the atom's leaving by easier ways.", "at_100_C": {"r²SCAN+rVV10": -29.3, "HSE06+rVV10": -27.5, "rev-vdW-DF2": -24.5, "RPBE": -30.6, "spread_in_decades": 6.1}, "at_400_C": {"r²SCAN+rVV10": -10.4, "HSE06+rVV10": -9.5, "rev-vdW-DF2": -7.8, "RPBE": -11.2, "spread_in_decades": 3.4}}, "landing_from_above": {"height_A": 3.55, "nearest_neighbours_A": {"Se": [3.86, 3.87], "Hf": [4.26, 4.29, 4.3]}, "guest_hirshfeld_moment_muB": 0.06, "guest_bader_charge_e": 0.86, "largest_move_of_a_sheet_atom_A": 0.21, "cell_moment_muB": {"r²SCAN+rVV10": 3.0, "HSE06+rVV10": 3.0, "rev-vdW-DF2": 3.0, "RPBE": 3.0}, "about_the_moments": "On the finer k-mesh r²SCAN+rVV10 gives the cell 1.0 μB, so these moments, and the splitting of any levels, come partly from the coarser one.", "highest_filled_and_lowest_empty_level_from_the_upper_vacuum_eV": {"r²SCAN+rVV10": [-3.93, -3.81], "HSE06+rVV10": [-3.99, -3.7]}}, "top_of_the_path": {"height_A": 0.08, "nearest_neighbours_A": {"Se": [3.29, 3.32, 3.52, 3.53, 3.59, 3.79], "Hf": [3.43, 3.58, 3.72, 3.86]}, "guest_hirshfeld_moment_muB": 0.03, "guest_bader_charge_e": 0.72, "sheet_bonds_opened": ["Hf–Se from 2.58 to 5.36 Å", "Hf–Se from 2.68 to 3.22 Å"], "sheet_bonds_made": ["Hf–Se from 4.34 to 2.50 Å"], "largest_move_of_a_sheet_atom_A": 2.44, "cell_moment_muB": {"r²SCAN+rVV10": 3.0, "HSE06+rVV10": 3.0, "rev-vdW-DF2": 1.0, "RPBE": 1.0}, "about_the_moments": "On the finer k-mesh r²SCAN+rVV10 gives the cell 1.67 μB, so these moments, and the splitting of any levels, come partly from the coarser one.", "highest_filled_and_lowest_empty_level_from_the_upper_vacuum_eV": {"r²SCAN+rVV10": [-4.89, -4.72], "HSE06+rVV10": [-4.98, -4.6]}, "energy_of_bending_the_sheet_alone_eV": 2.24}, "path": {"about": "From above to below, in r²SCAN+rVV10, without the finer mesh. Energies count from the landing from above, and the images' include the smearing's entropy.", "steps": [{"minimum_eV": 0.0, "height_A": 3.55, "nearest_neighbours_A": {"Se": [3.86, 3.87], "Hf": [4.26, 4.29, 4.3]}}, {"hop": "climbed", "top_eV": 2.97, "images_height_A": [3.55, 3.27, 3.21, 1.96, 0.08, -1.58, -2.94, -3.08, -3.55], "images_eV": [0.0, 0.39, 1.4, 2.09, 2.97, 2.29, 1.66, 0.52, 0.0], "images_cell_moment_muB": [3.0, 1.0, 1.0, 1.0, 1.0, 1.0, 1.0, 1.0, 3.0]}, {"minimum_eV": 0.0, "height_A": -3.55, "nearest_neighbours_A": {"Se": [3.86, 3.87], "Hf": [4.26, 4.29, 4.3]}}], "crosses_this_far_from_the_axis_A": 0.7, "higher_paths_tops_eV": [3.22]}, "structures": {"about": "Cartesian positions in Å, from r²SCAN+rVV10, of the guest and of 24 of the sheet's atoms about its way.", "cell": [[15.019, 0.0, 0.0], [-7.51, 13.007, 0.0], [0.0, 0.0, 17.0]], "empty": ["Hf -1.10 1.91 0.00", "Hf -2.87 4.96 0.00", "Se -0.92 3.84 1.60", "Se -2.86 2.72 -1.60", "Hf 1.10 -1.91 0.00", "Se 2.86 -2.72 1.60", "Se 0.92 -3.84 -1.60", "Hf 3.10 1.79 -0.24", "Se 4.64 0.57 1.47", "Se 2.68 -0.51 -1.49", "Hf 0.95 4.90 -0.06", "Se 2.81 3.73 1.47", "Se 0.90 2.58 -1.49", "Hf 4.72 -1.63 -0.06", "Se 4.85 2.80 -1.69", "Se -4.85 -2.80 1.69", "Hf -4.72 1.63 0.06", "Se -2.68 0.51 1.49", "Se -4.64 -0.57 -1.47", "Se -4.67 3.80 1.60", "Hf -0.95 -4.90 0.06", "Hf -3.10 -1.79 0.24", "Se -0.90 -2.58 1.49", "Se -2.81 -3.73 -1.48"], "landing_from_above": ["Cs 1.23 0.72 3.43", "Hf -0.98 1.79 -0.10", "Hf -2.86 4.93 0.01", "Se -0.88 3.74 1.53", "Se -2.85 2.69 -1.56", "Hf 1.06 -1.74 -0.09", "Se 2.80 -2.63 1.53", "Se 0.91 -3.81 -1.56", "Hf 2.96 1.71 -0.34", "Se 4.55 0.55 1.45", "Se 2.76 -0.56 -1.67", "Hf 0.95 4.92 -0.11", "Se 2.75 3.66 1.45", "Se 0.90 2.67 -1.67", "Hf 4.73 -1.64 -0.11", "Se 4.83 2.79 -1.66", "Se -4.83 -2.79 1.70", "Hf -4.71 1.64 0.10", "Se -2.63 0.53 1.52", "Se -4.61 -0.56 -1.45", "Se -4.65 3.80 1.66", "Hf -0.93 -4.90 0.10", "Hf -3.06 -1.77 0.27", "Se -0.86 -2.55 1.52", "Se -2.79 -3.72 -1.45"], "top_of_the_path": ["Cs -0.43 0.59 0.07", "Hf -1.00 3.65 -1.71", "Hf -3.11 4.89 0.13", "Se -0.81 3.76 0.86", "Se -3.21 2.55 -1.60", "Hf 1.31 -2.36 0.13", "Se 3.07 -2.89 1.84", "Se 0.91 -4.07 -1.66", "Hf 3.20 1.81 -0.46", "Se 4.53 0.62 1.47", "Se 2.57 -0.63 -1.33", "Hf 1.25 5.03 -0.29", "Se 2.82 3.65 1.32", "Se 1.36 2.84 -2.09", "Hf 4.71 -1.68 0.09", "Se 5.01 2.81 -1.76", "Se -5.00 -2.96 1.91", "Hf -4.76 1.49 0.35", "Se -3.12 0.40 2.00", "Se -4.61 -0.65 -1.22", "Se -4.75 3.78 1.75", "Hf -0.96 -4.96 0.09", "Hf -3.22 -1.80 0.65", "Se -0.81 -2.58 1.55", "Se -2.81 -3.59 -1.28"]}, "run_times": ["relaxation with r²SCAN+rVV10 in our DFT code (3 atoms): 8 s on 8 vCPUs (AMD EPYC).", "starting structures, relaxed by the learned potential PET-MAD-S 1.6 (46 atoms): 51 s on 4 vCPUs (AMD EPYC).", "r²SCAN+rVV10 relaxations in our DFT code, with searches for lower electronic states, 19 runs (46 to 47 atoms): 120 to 933 s each on 16 vCPUs (AMD EPYC, Intel Xeon).", "a search for resting places and paths, by the learned potential PET-MAD-S 1.6 (47 atoms): 372 s on 8 vCPUs (AMD EPYC).", "r²SCAN+rVV10 climbing elastic band in our DFT code, with a search for lower electronic states at its top, 2 runs (47 atoms): 1,472 to 4,851 s each on 16 vCPUs (AMD EPYC, Intel Xeon).", "single points in our DFT code, with searches for lower electronic states, by r²SCAN+rVV10, rev-vdW-DF2, RPBE, 5 runs (1 to 47 atoms): 65 to 3,345 s each on 16 vCPUs (AMD EPYC, AMD EPYC 9755, Intel Xeon).", "HSE06+rVV10 single point in our DFT code, started from r²SCAN+rVV10's, with searches for lower electronic states, 2 runs (47 atoms): 35 to 54 s each on one H100.", "single points in our DFT code, with searches for lower electronic states, by r²SCAN+rVV10 (46 atoms): 188 s on 16 vCPUs (AMD EPYC).", "HSE06+rVV10 single point in our DFT code, started from r²SCAN+rVV10's, with searches for lower electronic states, 2 runs (1 to 46 atoms): 26 to 49 s each on one H200.", "r²SCAN+rVV10 relaxation of the solid metal in our DFT code (1 atoms): 25 s on 8 vCPUs (Intel Xeon)."]}